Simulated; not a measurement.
{"material": "amorphous In₅₀Sn₅₀ oxide", "family": "amorphous oxide semiconductors", "design": {"base": "In", "second": "Sn", "second_percent": 50, "third": null, "third_percent": 0, "fourth": null, "fourth_percent": 0}, "nominal_atomic_percent": {"In": 18.18, "O": 63.64, "Sn": 18.18}, "method": "One cell of this glass, which learned potentials quenched from the melt and DFT then relaxed. One cell's values scatter about the glass's. Springs kept the hot anions from pairing. So fast a quench leaves more disorder than a real glass has, and the composition may really crystallise or unmix. VASP then calculated the cells in r²SCAN+rVV10 at one k-point, without spin. A learned potential proposes how the ions follow a strain or a field, and directions in which it slides are pinned. That can leave one cell's modulus a fifth too high. The moduli are Voigt's averages, an upper bound. Neighbours are counted within 1.32 times the cation's usual distance to its three nearest anions, and their means are over the cations. The mean bond length averages each kind of bond's median. The formation energy is from the elements' crystals and molecules, with no correction. The electrons' responses are plain r²SCAN's. The spectrum is of independent electrons on a finer mesh, with the empty bands raised by HSE06's shift. Tauc's line is fitted where α is 30,000 to 200,000 per cm, and no gap is given where it ends well below the cells' lowest transitions. The index is at 633 nm, from ε∞ in a finite field, with that spectrum's dispersion.", "check_against_measurements": {"summary": "Against measurements on dense films and bulk glasses of oxides and oxynitrides, this method's mean error, and its root-mean-square error in a change, were: density 1% low and 5% (45 cases); Young's modulus 18% low and 21% (29 cases); index 1% high and 3% (34 cases); dielectric constant κ 3% low and 37% (76 cases); Tauc gap 13% low and 23% (31 cases, and 1 with no value). Over amorphous materials of all sorts, they were 1% high and 2% for 50 bond lengths, and 1% high and 13% for 53 coordination numbers. No formation energy or thermal conductivity was compared.", "properties": {"density": {"bar": "met", "least_change_taken_as_resolved": "12%"}, "Young's modulus": {"bar": "missed, with an error in a change of 21% (23% among films), against a bar of 11% and 64% for predicting no change", "least_change_taken_as_resolved": "26%"}, "refractive index": {"bar": "missed, with an error in a change of 4.1% among films, against a bar of 3.5% and 19% for predicting no change", "least_change_taken_as_resolved": "7%"}, "dielectric constant κ": {"bar": "missed, with an error in a change of 37% (45% among films), against a bar of 15% and 90% for predicting no change", "least_change_taken_as_resolved": "57%"}, "mean bond length": {"bar": "missed, with an error in a change of 2.7% among films, against a bar of 2% and 22% for predicting no change", "least_change_taken_as_resolved": "4%"}, "mean coordination number": {"bar": "missed, with an error in a change of 13% (15% among films), against a bar of 10% and 69% for predicting no change", "least_change_taken_as_resolved": "17%"}}}, "atoms_in_the_cell": {"In": 18, "O": 63, "Sn": 18}, "density_g_per_cm3": 6.765, "youngs_modulus_gpa": 119.443, "mean_coordination": 5.861, "mean_bond_length_angstrom": 2.109, "formation_energy_ev_per_atom": -1.774, "bulk_modulus_gpa": 125.881, "shear_modulus_gpa": 44.507, "failures": [], "structure_from_the_learned_potential": {"cubic_cell_side_angstrom": 10.871, "positions_angstrom": {"In": [[3.283, 7.098, 3.651], [4.785, 1.272, 7.73], [10.62, 2.396, 4.18], [9.078, 10.098, 5.157], [7.036, 9.493, 2.482], [6.528, 4.214, 7.998], [1.483, 8.096, 6.408], [4.416, 0.978, 3.872], [7.84, 5.316, 1.844], [1.634, 9.705, 2.739], [7.09, 3.644, 5.114], [7.126, 7.052, 5.15], [9.148, 1.838, 7.896], [1.312, 5.709, 8.705], [5.003, 4.089, 2.694], [0.419, 4.855, 1.348], [4.325, 6.072, 6.546], [9.128, 7.744, 8.2]], "O": [[10.834, 6.696, 7.277], [2.584, 4.13, 9.252], [8.004, 3.252, 9.293], [1.55, 10.047, 7.341], [6.053, 0.872, 1.327], [5.512, 10.229, 7.145], [6.924, 5.65, 10.633], [10.588, 8.652, 5.463], [7.989, 0.687, 9.253], [1.063, 3.668, 2.954], [3.711, 5.141, 4.255], [5.392, 3.137, 9.618], [5.462, 0.491, 9.627], [0.54, 0.83, 2.258], [9.351, 4.382, 0.76], [0.012, 4.074, 5.479], [6.631, 5.257, 3.492], [3.553, 0.392, 5.714], [5.086, 7.541, 4.834], [6.286, 5.356, 6.131], [7.203, 8.484, 9.25], [8.715, 3.072, 3.658], [8.242, 8.381, 3.945], [5.509, 10.097, 4.024], [2.802, 1.525, 8.045], [3.193, 0.142, 2.174], [8.242, 0.412, 6.644], [2.969, 9.67, 10.277], [8.638, 1.729, 0.84], [7.627, 7.555, 1.431], [4.358, 6.864, 10.616], [3.738, 4.569, 1.162], [2.744, 8.045, 1.956], [7.868, 8.571, 6.654], [2.596, 8.956, 4.526], [9.598, 6.921, 10.182], [4.982, 5.537, 8.459], [8.503, 3.44, 6.646], [1.245, 6.438, 4.311], [3.118, 1.644, 0.02], [1.441, 6.065, 0.058], [6.015, 2.387, 3.86], [10.475, 4.449, 8.698], [8.828, 9.798, 0.848], [0.507, 0.615, 10.108], [8.237, 5.785, 8.032], [1.761, 7.768, 8.947], [3.569, 2.602, 2.993], [8.228, 0.178, 3.348], [8.995, 6.03, 5.136], [1.961, 2.453, 5.12], [9.917, 6.346, 2.274], [3.529, 8.008, 6.853], [6.712, 3.395, 1.378], [5.844, 2.695, 6.74], [2.36, 5.383, 6.701], [0.342, 1.988, 7.847], [0.876, 2.982, 0.378], [9.92, 9.556, 8.614], [0.613, 8.958, 0.296], [10.816, 0.63, 5.219], [10.66, 8.786, 2.744], [5.509, 9.166, 0.954]], "Sn": [[4.342, 10.816, 0.371], [9.755, 8.03, 0.989], [6.822, 1.937, 10.491], [4.298, 4.753, 10.175], [0.942, 9.678, 9.224], [4.419, 9.364, 5.628], [1.596, 0.997, 6.453], [1.652, 2.329, 9.477], [9.743, 5.022, 6.763], [2.539, 7.76, 0.014], [10.206, 7.286, 4.073], [2.149, 2.138, 1.738], [7.514, 1.878, 2.557], [10.09, 0.423, 0.744], [1.885, 4.48, 4.923], [8.852, 5.032, 9.85], [6.263, 7.599, 10.735], [7.305, 10.075, 8.009]]}}, "structure_relaxed_by_dft": {"cubic_cell_side_angstrom": 10.856, "positions_angstrom": {"In": [[3.268, 7.078, 3.626], [4.787, 1.269, 7.722], [10.579, 2.39, 4.157], [9.101, 10.078, 5.138], [7.022, 9.492, 2.484], [6.518, 4.223, 7.998], [1.512, 8.074, 6.445], [4.407, 0.988, 3.873], [7.834, 5.297, 1.85], [1.624, 9.707, 2.793], [7.076, 3.648, 5.111], [7.12, 7.041, 5.123], [9.141, 1.835, 7.9], [1.304, 5.7, 8.694], [4.989, 4.089, 2.691], [0.432, 4.859, 1.362], [4.328, 6.073, 6.532], [9.109, 7.715, 8.189]], "O": [[10.801, 6.676, 7.27], [2.584, 4.128, 9.225], [7.992, 3.235, 9.289], [1.518, 10.04, 7.327], [6.04, 0.863, 1.343], [5.537, 10.222, 7.124], [6.902, 5.632, 10.605], [10.61, 8.626, 5.456], [7.972, 0.674, 9.25], [1.058, 3.647, 2.961], [3.717, 5.13, 4.254], [5.381, 3.142, 9.616], [5.442, 0.498, 9.628], [0.521, 0.834, 2.252], [9.348, 4.364, 0.769], [0.026, 4.037, 5.482], [6.614, 5.265, 3.492], [3.549, 0.371, 5.703], [5.082, 7.532, 4.801], [6.284, 5.363, 6.128], [7.169, 8.452, 9.213], [8.69, 3.095, 3.642], [8.244, 8.373, 3.931], [5.507, 10.088, 4.005], [2.805, 1.502, 8.056], [3.177, 0.138, 2.187], [8.272, 0.411, 6.621], [2.947, 9.67, 10.26], [8.622, 1.727, 0.84], [7.599, 7.531, 1.435], [4.341, 6.869, 10.609], [3.714, 4.583, 1.167], [2.719, 8.057, 1.953], [7.874, 8.547, 6.629], [2.594, 8.912, 4.549], [9.577, 6.904, 10.171], [4.958, 5.54, 8.443], [8.495, 3.414, 6.626], [1.239, 6.374, 4.216], [3.102, 1.64, 0.025], [1.43, 6.074, 0.052], [6.009, 2.383, 3.866], [10.467, 4.416, 8.692], [8.783, 9.771, 0.856], [0.477, 0.635, 10.084], [8.223, 5.755, 8.025], [1.736, 7.773, 8.914], [3.57, 2.6, 2.966], [8.242, 0.191, 3.345], [8.989, 6.004, 5.123], [2.059, 2.476, 5.159], [9.898, 6.332, 2.268], [3.574, 8.018, 6.881], [6.691, 3.395, 1.377], [5.819, 2.711, 6.731], [2.332, 5.455, 6.67], [0.349, 1.98, 7.822], [0.881, 3.002, 0.373], [9.871, 9.548, 8.617], [0.576, 8.96, 0.283], [0.002, 0.621, 5.168], [10.647, 8.771, 2.741], [5.496, 9.152, 0.949]], "Sn": [[4.325, 10.801, 0.379], [9.728, 8.009, 0.995], [6.806, 1.929, 10.48], [4.29, 4.755, 10.164], [0.921, 9.684, 9.206], [4.437, 9.347, 5.618], [1.615, 1.007, 6.441], [1.648, 2.334, 9.461], [9.732, 4.996, 6.751], [2.524, 7.766, 0.008], [10.208, 7.26, 4.07], [2.133, 2.133, 1.735], [7.498, 1.878, 2.555], [10.062, 0.403, 0.743], [1.89, 4.469, 4.912], [8.845, 5.007, 9.844], [6.251, 7.586, 10.718], [7.33, 10.056, 7.983]]}}, "run_times": ["melt and quench on the learned potential PET-MAD-S 1.6 (99 atoms): 2,568 s on 16 vCPUs (Intel Xeon).", "r²SCAN+rVV10 relaxation in VASP, 6 runs (99 atoms): 443 to 824 s each on 16 vCPUs (AMD EPYC, Intel Xeon).", "r²SCAN response to a field in VASP, 4 runs (99 atoms): 1,571 to 3,548 s each on 16 vCPUs (AMD EPYC, Intel Xeon).", "r²SCAN+rVV10 force constants in VASP, 4 runs (99 atoms): 735 to 1,590 s each on 16 vCPUs (AMD EPYC, Intel Xeon).", "r²SCAN+rVV10 elastic constants in VASP, 6 runs (99 atoms): 1,130 to 2,196 s each on 16 vCPUs (AMD EPYC, Intel Xeon).", "HSE06 levels in VASP, 4 runs (99 atoms): 212 to 266 s each on 16 vCPUs (AMD EPYC, Intel Xeon).", "r²SCAN optical spectrum in VASP, 4 runs (99 atoms): 1,268 to 2,142 s each on 16 vCPUs (AMD EPYC, Intel Xeon).", "melt and quench on the learned potential PET-MAD-S 1.6 (with VASP's single points, to correct its pressure), 5 runs (99 atoms): 3,152 to 8,087 s each on 16 vCPUs (AMD EPYC)."]}